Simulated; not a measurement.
{"formula": "LaFe4Sb12", "space_group": "Im-3", "property": "vacancy", "of": {"defect": "La vacancy", "charge": 0}, "method": {"name": "r²SCAN supercell, relaxed in a fixed cell", "program": "dft", "known_error": "In 25 pure metals the vacancy's energy was 0.3 eV from the measured one on average and up to 1.1 eV off; no alloy or metallic compound was checked, and of magnetic compounds only two oxides, whose O vacancies were 0.3 and 0.9 eV too high."}, "notes": ["The values leave out spin–orbit coupling.", "The remaining notes are on the crystal's structure and ground state.", "r²SCAN puts the magnetic metals Cr, Fe and Co too low in energy beside many of their compounds, so one that has been made can seem unstable, most of all where that element is among its competing phases.", "r²SCAN can give a metal moments that are too large, or that the real one lacks, and can choose the wrong order."], "structure": {"cell": {"a": 9.173}, "sites": [["La", "2a", 0, 0, 0], ["Fe", "8c", 0.25, 0.25, 0.25], ["Sb", "24g", 0, 0.1614, 0.3364]], "relaxed_in": "r²SCAN", "starting_structure": "a calculated one from the Materials Project"}, "values": {"formation_energy_with_its_atom_put_in_its_element_eV": null, "element_as": null, "change_of_net_moment_muB": null}, "ground_state": {"method": "r²SCAN", "program": "dft", "energy_above_hull_meV_per_atom": 46, "magnetic_order": "antiferromagnetic"}, "notes_on_the_results": {"notes": ["Its energy isn't settled. It changes the moments of atoms over 5.7 Å away by up to 0.4 μB, so the supercell has left the crystal's magnetic state. In a supercell of 68 atoms that repeats every 13.0 Å, the calculation gave 3.05 eV for the vacancy, against double hcp La (space group P6_3/mmc). A lone vacancy's energy in this crystal may be very different, so nothing here counts as a value. A learned potential (PET-OMat) gave DFT its first guess."]}, "run_times": {"this_property": ["The learned potential PET-OMat, relaxations of a supercell with a vacancy (67 atoms, 1 defect position): 41 s on 16 vCPUs (AMD EPYC).", "r²SCAN relaxation in a fixed cell, 2 runs (16 k-points, spin-polarised, 5 steps): 2.4 min (68 atoms) and 3.3 min (67 atoms) on 16 vCPUs (Intel Xeon).", "r²SCAN single point, 4 runs (spin-polarised): from 31 s (34 atoms, 32 k-points) to 6.0 min (67 atoms, 5×5×5 k-mesh) on 16 vCPUs (Intel Xeon), summing to 9.2 min.", "Together these used 4.2 vCPU-hours.", "Its runs, timed or not, include those on the perfect crystal, but not any shared ones behind its element's energy."]}}